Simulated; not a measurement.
{"formula": "GeO", "space_group": "Pca2_1", "property": "electronic permittivity and Born charges", "method": {"name": "HSE06 perturbation theory, with the ions held, on the structure from r²SCAN+rVV10", "program": "dft", "known_error": "In our tests of HSE06 on 19 crystals without moments, the electronic permittivity was typically 2% from the measured one, and at worst 35% too low."}, "notes": ["The indices and the reflectance, at normal incidence, hold well below the gap and above the vibrations, and the polarisability is by Clausius and Mossotti's relation. A single permittivity is a mean over directions, and the single index and the reflectance follow from the mean electronic permittivity. The principal indices are listed lowest first, and the birefringence is their spread.", "Tensors have x along a and y in the plane of a and b, and a Born tensor is that of the atom at its site's listed position, with a row for each direction of the field.", "The structure's stability wasn't tested in HSE06.", "The remaining notes are on the crystal's structure and ground state.", "The gap in r²SCAN+rVV10 is typically 20 to 30% too narrow, by our tests."], "values": {"electronic_permittivity": 4.97, "refractive_index": 2.23, "principal_refractive_indices": [2.215, 2.234, 2.242], "birefringence": 0.027, "reflectance_below_the_gap": 0.145, "electronic_polarisability_Å3_per_formula_unit": 4.29, "electronic_permittivity_tensor": [[4.99, 0, 0], [0, 4.91, 0], [0, 0, 5.03]], "born_charges_e": [{"site": "Ge", "mean": 2.57, "tensor": [[2.5, 0.03, 0.25], [-0.18, 2.51, 0.03], [0.16, 0.27, 2.69]]}, {"site": "O", "mean": -2.57, "tensor": [[-2.5, -1.22, -0.22], [-0.6, -2.51, 0.73], [-0.65, 0.89, -2.69]]}]}, "measured": ["Measured on GeO (amorphous): refractive index 1.78."], "structure": {"cell": {"a": 5.054, "b": 5.268, "c": 4.739}, "sites": [["Ge", "4a", 0.0372, 0.22, 0], ["O", "4a", 0.1232, 0.0951, 0.369]], "relaxed_in": "r²SCAN+rVV10", "starting_structure": "a guess, made by putting other elements into another crystal's structure, and relaxing or resizing it with learned potentials"}, "ground_state": {"method": "r²SCAN+rVV10", "program": "dft", "energy_above_hull_meV_per_atom": 170, "magnetic_order": "none"}, "notes_on_the_results": {"notes": ["Light that passes straight through the layers has indices of 2.234 and 2.242, which differ by 0.008."]}, "run_times": {"this_property": ["HSE06 single point (8 atoms, 36 k-points): 11 s on 16 vCPUs (AMD EPYC).", "HSE06 DFPT permittivity and Born charges with their ground state (8 atoms, 36 k-points, 144-point k-mesh for the field's response in a reduced basis, 384-point k-mesh for the sum of the electric susceptibility, 3×3×3 k-mesh for the exact exchange in that response): 14 min on 16 vCPUs (AMD EPYC).", "Together these used 3.8 vCPU-hours."]}}